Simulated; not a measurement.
{"formula": "Li4NiTiO6", "space_group": "C2", "property": "spin–orbit splittings at the band edges", "method": {"name": "r²SCAN with spin–orbit coupling", "program": "dft", "known_error": "In our tests on 11 semiconductors with no atom heavier than tellurium, r²SCAN's split-off energies were typically 5% under the measured ones (in Carrier and Wei, arXiv:cond-mat/0403409), while its gaps are usually too narrow, and its spin splittings have had only one test against measurement (Sakano et al., arXiv:1205.3005)."}, "notes": ["The bands, and so the gap, were made self-consistent with spin–orbit coupling, with no atom moved.", "Coordinates of k are in the reciprocal axes of the conventional cell.", "The remaining notes are on the crystal's structure and ground state.", "In a compound of low-spin Fe, Co or Ni without moments, the gap in r²SCAN+U can be too wide as well as too narrow."], "structure": {"cell": {"a": 4.947, "b": 8.582, "c": 5.017, "beta": 109.01}, "sites": [["Li", "2a", 0, 0, 0], ["Li", "2a", 0, 0.3233, 0], ["Li", "2a", 0, 0.6369, 0], ["Li", "2b", 0, 0.1572, 0.5], ["Ni", "2b", 0, 0.4901, 0.5], ["Ti", "2b", 0, 0.8232, 0.5], ["O", "4c", 0.2183, 0.6518, 0.7296], ["O", "4c", 0.2393, 0.4809, 0.2759], ["O", "4c", 0.2445, 0.3392, 0.7262]], "relaxed_in": "r²SCAN+U (U = 2.4 eV on Ni and 1.4 eV on Ti)", "starting_structure": "a calculated one from the Open Quantum Materials Database"}, "values": {"r²SCAN_gap_without_the_coupling_eV": 1.84, "r²SCAN_gap_with_the_coupling_eV": 1.83, "valence_top_at": "near k = (0.21, 1, −0.12)", "conduction_bottom_at": "near k = (0.19, 0.97, 0.35)", "valence_spin_splitting_meV": 31, "conduction_spin_splitting_meV": 2}, "ground_state": {"method": "r²SCAN+U", "program": "dft", "energy_above_hull_meV_per_atom": 16, "magnetic_order": "none"}, "notes_on_the_results": {"notes": ["Without the coupling, neither edge is a threefold level that lies clear of the other bands, so no split-off energy is given.", "Spins at the valence edge: the band's two branches lie 31 meV apart, with their spins roughly along [1 0 3]. The edge is a valley away from the k-points at which time reversal makes them meet, so it has no linear coefficient. Of such points the band comes nearest to the edge at the zone-boundary point k = (0, 1, 0), 26 meV lower, near which its branches part by 2αk, with α of 0.06 eV Å along [1 0 0], under 0.05 along [1 0 3], and next to nothing at right angles to both.", "Spins at the conduction edge: the band's two branches lie 2.3 meV apart. The edge is a valley away from the k-points at which time reversal makes them meet, so it has no linear coefficient."]}, "run_times": {"this_property": ["r²SCAN single point, 2 runs (12 atoms): 10 s (100 k-points) and 28 s (448 k-points) on 4 vCPUs (Intel Xeon).", "r²SCAN single point with band energies (12 atoms, 100 k-points, bands at 194 k-points): 8 s on 16 vCPUs (Intel Xeon).", "r²SCAN single point with band energies, 2 runs (12 atoms, 100 k-points): 10 s (bands at 66 k-points) and 11 s (bands at 26 k-points) on 4 vCPUs (Intel Xeon).", "r²SCAN+SOC single point with band energies (12 atoms, 100 k-points, with a search for the band edges over many further k-points): 15 s on 16 vCPUs (AMD EPYC).", "Together these used 10 vCPU-minutes."]}}